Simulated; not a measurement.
{"formula": "ScHfRu2", "space_group": "P4/mmm", "property": "orbital make-up of the electronic states", "method": {"name": "r²SCAN, with Löwdin's projections of the states", "program": "our DFT code", "known_error": "In our tests on 61 crystals, our DFT code and VASP agreed within 0.05 eV on a centre and 1 point on a share nine times in ten, but another choice of orbitals often changes a share by 10 to 60% of itself, and typically moves a centre by 0.1 eV, or by 0.3 for an early metal's d and 0.7 for a metal's p."}, "notes": ["Our DFT code projects the states on free atoms' orbitals, made orthogonal by Löwdin's method, and our own script averages over energy, so counts and shares are approximate.", "A shell's centre is the mean energy of the middle 80% of its filled states, over all its element's atoms, and its marks are the means around their 10% and 90% points. Its count includes its share of the bonds, so a formally empty shell has one too.", "Energies are from the Fermi level, and states are counted down to −12 eV, or −17 for Sc 3d and Hf 5d. A shell may have gaps between its marks, so its centre is a mean and needn't be a level. Weight in a distant band can pull a mark far out, and the centre too.", "Densities of states are of both spins, and are converged to about 5%, except beside narrow peaks and in dips. Those at the Fermi level are averaged over about 0.1 eV, so beside a steep edge they take in its tail.", "The rest of the states lies in shells that aren't named, such as most elements' outer s, or in no orbital, as between the atoms. Most metals' empty p shells aren't projected on, so their neighbours' counts and shares take in part of that weight.", "The d shell of Sc is wide enough to take in part of the neighbours' states, so its weight in the filled states and at the Fermi level can be too high.", "These states are calculated without spin–orbit coupling, which would split Hf 5d."], "structure": {"cell": {"a": 3.212, "c": 6.42}, "sites": [["Sc", "1a", 0, 0, 0], ["Hf", "1b", 0, 0, 0.5], ["Ru", "2h", 0.5, 0.5, 0.2546]], "relaxed_in": "r²SCAN", "starting_structure": "a calculated one from the Open Quantum Materials Database"}, "values": {"filled_shells": {"Sc 3d": {"electrons_per_atom": 1.8, "centre_eV": -1.81, "lower_mark_eV": -3.5, "upper_mark_eV": -0.4}, "Hf 5d": {"electrons_per_atom": 2.9, "centre_eV": -2.43, "lower_mark_eV": -3.9, "upper_mark_eV": -0.6}, "Ru 4d": {"electrons_per_atom": 7.5, "centre_eV": -1.96, "lower_mark_eV": -3.5, "upper_mark_eV": -0.7}}, "states_at_the_fermi_level_per_eV_per_atom": 0.41, "mean_states_per_eV_per_atom_in_ranges_from_the_fermi_level": {"−1.5 to 0 eV": 1.32, "−0.3 to 0 eV": 0.54, "0 to 0.3 eV": 0.33, "0 to 1.5 eV": 0.23}, "shares_at_the_fermi_level_percent": {"Ru 4d": 32, "Hf 5d": 21, "Sc 3d": 19, "the rest": 28}, "states_at_the_fermi_level_per_eV_per_atom_of_its_element": {"Sc 3d": 0.31, "Hf 5d": 0.34, "Ru 4d": 0.26}}, "ground_state": {"method": "r²SCAN", "program": "our DFT code", "energy_above_hull_meV_per_atom": 0, "magnetic_order": "none"}, "notes_on_the_results": {"notes": ["Within 1.5 eV of the Fermi level the density of states, per eV and atom and averaged over about 0.1 eV, is highest (2.12) at −1.10 eV. It stays above half of that from −2.58 to −0.43 eV, which reaches beyond those 1.5 eV. Within 1.5 eV of the Fermi level it is lowest (0.13) at +1.10 eV."]}, "run_times": {"this_property": ["Our DFT code, r²SCAN single point with density of states (4 atoms, 726 k-points, 4,000-point k-mesh for the density of states): 24 s on 4 vCPUs (AMD EPYC)."]}}